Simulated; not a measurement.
{"formula": "C18H28FeN14O2Se2", "space_group": "P-1", "property": "electronic permittivity and Born charges", "method": {"name": "HSE06 perturbation theory, with the ions held, on the structure from r²SCAN+rVV10", "program": "dft", "known_error": "In our tests of HSE06 on 19 crystals without moments, the electronic permittivity was typically 2% from the measured one, and at worst 35% too low, but no tested crystal was molecular or hydrogen-bonded."}, "notes": ["The indices and the reflectance, at normal incidence, hold well below the gap and above the vibrations, and the polarisability is by Clausius and Mossotti's relation. A single permittivity is a mean over directions, and the single index and the reflectance follow from the mean electronic permittivity. The principal indices are listed lowest first, and the birefringence is their spread.", "Tensors have x along a and y in the plane of a and b, and a Born tensor is that of the atom at its site's listed position, with a row for each direction of the field. An element's sites are numbered in the structure's order.", "The structure's stability wasn't tested in HSE06.", "The remaining notes are on the crystal's structure and ground state.", "The gap in r²SCAN+rVV10 is typically 20 to 30% too narrow, by our tests."], "caution": "The crystal's structure or ground state is in some doubt; see the notes after the results.", "values": {"electronic_permittivity": 2.9, "refractive_index": 1.7, "principal_refractive_indices": [1.642, 1.657, 1.802], "birefringence": 0.16, "reflectance_below_the_gap": 0.067, "electronic_polarisability_Å3_per_formula_unit": 57.4, "electronic_permittivity_tensor": [[2.8, -0.18, 0.04], [-0.18, 3.17, -0.03], [0.04, -0.03, 2.72]], "born_charges_e": [{"site": "Fe", "mean": 0.22, "tensor": [[0.63, 0.74, 0.39], [0.06, -0.68, -0.48], [0.09, 0.02, 0.71]]}, {"site": "C1", "mean": 0.31, "tensor": [[0.11, -0.06, -0.02], [-0.07, 0.3, 0.13], [-0.06, 0.13, 0.51]]}, {"site": "C2", "mean": 0.63, "tensor": [[0.7, -1.0, 0.4], [-1.16, 1.22, -0.45], [0.35, -0.35, -0.03]]}, {"site": "C3", "mean": 0.4, "tensor": [[0.24, 0.12, -0.3], [0.15, 0.35, -0.39], [-0.24, -0.3, 0.6]]}, {"site": "C4", "mean": 0.47, "tensor": [[0.43, 0.34, -0.13], [0.13, 0.53, -0.3], [-0.11, -0.38, 0.45]]}, {"site": "C5", "mean": 0.37, "tensor": [[0.46, 0.29, 0.28], [0.28, 0.34, 0.33], [0.35, 0.24, 0.32]]}, {"site": "C6", "mean": 0.26, "tensor": [[0.46, -0.27, 0.13], [-0.13, 0.18, 0.05], [0.14, -0.04, 0.14]]}, {"site": "C7", "mean": 0.02, "tensor": [[0.03, -0.05, -0.02], [-0.03, 0.06, 0.02], [-0.05, 0.05, -0.02]]}, {"site": "C8", "mean": 0.4, "tensor": [[0.21, 0.22, 0.17], [0.09, 0.53, 0.19], [0.19, 0.29, 0.47]]}, {"site": "C9", "mean": 0.0, "tensor": [[0, -0.08, -0.02], [-0.02, -0.03, 0.03], [-0.01, 0.1, 0.04]]}, {"site": "O", "mean": -1.1, "tensor": [[-0.97, 0.03, 0.07], [-0.03, -0.94, -0.06], [0.03, -0.17, -1.38]]}, {"site": "N1", "mean": -0.63, "tensor": [[-0.9, 0.4, -0.39], [0.72, -0.67, 0.49], [-0.21, 0.16, -0.32]]}, {"site": "N2", "mean": -0.37, "tensor": [[-0.22, -0.16, 0.05], [-0.09, -0.57, -0.08], [0.09, 0.1, -0.33]]}, {"site": "N3", "mean": -0.57, "tensor": [[-0.36, 0.14, 0.17], [0.01, -0.27, 0.01], [0.03, -0.32, -1.08]]}, {"site": "N4", "mean": -0.41, "tensor": [[-0.32, -0.23, 0.23], [-0.13, -0.39, 0.34], [0.19, 0.48, -0.54]]}, {"site": "N5", "mean": -0.42, "tensor": [[-0.4, -0.13, -0.15], [0.06, -0.55, -0.1], [-0.12, -0.22, -0.32]]}, {"site": "N6", "mean": -0.36, "tensor": [[-0.33, -0.33, -0.19], [-0.28, -0.34, -0.19], [-0.22, -0.25, -0.42]]}, {"site": "N7", "mean": -0.48, "tensor": [[-0.73, 0.15, -0.21], [-0.04, -0.24, -0.04], [-0.28, 0.13, -0.46]]}, {"site": "H1", "mean": 0.46, "tensor": [[0.45, 0.06, -0.18], [0.17, 0.33, -0.18], [-0.19, -0.1, 0.61]]}, {"site": "H2", "mean": 0.21, "tensor": [[0.23, -0.01, 0.03], [0, 0.26, -0.02], [0.02, -0.02, 0.14]]}, {"site": "H3", "mean": 0.58, "tensor": [[0.32, -0.05, 0.1], [-0.05, 0.4, 0.29], [0.12, 0.37, 1.02]]}, {"site": "H4", "mean": 0.26, "tensor": [[0.24, -0.04, -0.02], [-0.02, 0.31, 0.13], [0.04, 0.11, 0.21]]}, {"site": "H5", "mean": 0.0, "tensor": [[0.05, -0.11, -0.04], [-0.04, 0.04, 0.04], [-0.02, -0.03, -0.09]]}, {"site": "H6", "mean": 0.04, "tensor": [[0.05, -0.01, 0.08], [0.04, 0.02, -0.01], [0.09, 0.06, 0.06]]}, {"site": "H7", "mean": 0.29, "tensor": [[0.24, -0.05, 0], [-0.07, 0.4, -0.12], [-0.01, -0.09, 0.22]]}, {"site": "H8", "mean": 0.08, "tensor": [[0.14, 0.05, 0], [0.02, 0.07, -0.05], [0.02, -0.09, 0.02]]}, {"site": "H9", "mean": -0.02, "tensor": [[0.01, -0.11, -0.08], [-0.1, -0.08, -0.13], [-0.03, -0.11, 0]]}, {"site": "H10", "mean": 0.02, "tensor": [[0.04, 0.07, 0.01], [0.05, -0.02, 0.06], [0.02, 0.08, 0.04]]}, {"site": "H11", "mean": 0.18, "tensor": [[0.12, 0.09, -0.01], [0.08, 0.26, 0.04], [-0.01, 0.05, 0.16]]}, {"site": "H12", "mean": 0.01, "tensor": [[-0.01, 0.05, -0.02], [0.01, 0.08, -0.03], [-0.02, 0, -0.05]]}, {"site": "H13", "mean": 0.03, "tensor": [[0.04, -0.01, 0.04], [-0.06, -0.04, 0.05], [0.03, 0.03, 0.1]]}, {"site": "H14", "mean": 0.04, "tensor": [[0.05, -0.01, -0.04], [0.07, -0.01, -0.01], [-0.07, -0.02, 0.07]]}, {"site": "Se", "mean": -0.8, "tensor": [[-0.68, 0.32, -0.13], [0.39, -1.18, 0.19], [-0.09, 0.1, -0.52]]}]}, "structure": {"cell": {"a": 7.381, "b": 9.149, "c": 10.219, "alpha": 114.76, "beta": 91.77, "gamma": 96.06}, "sites": [["Fe", "1a", 0, 0, 0], ["C", "2i", 0.0758, 0.8258, 0.6904], ["C", "2i", 0.1502, 0.7047, 0.0013], ["C", "2i", 0.1571, 0.0793, 0.7696], ["C", "2i", 0.2648, 0.0824, 0.5398], ["C", "2i", 0.2983, 0.269, 0.1568], ["C", "2i", 0.3842, 0.049, 0.1409], ["C", "2i", 0.4082, 0.5038, 0.5322], ["C", "2i", 0.4259, 0.544, 0.6924], ["C", "2i", 0.4711, 0.0845, 0.5362], ["O", "2i", 0.0166, 0.5697, 0.3121], ["N", "2i", 0.0741, 0.8013, 0.9826], ["N", "2i", 0.0859, 0.9673, 0.8111], ["N", "2i", 0.1348, 0.8454, 0.5775], ["N", "2i", 0.1866, 0.0072, 0.6296], ["N", "2i", 0.2429, 0.1098, 0.1005], ["N", "2i", 0.4638, 0.2999, 0.2257], ["N", "2i", 0.4795, 0.8391, 0.7824], ["H", "2i", -0.0652, 0.4251, 0.7733], ["H", "2i", 0.0274, 0.7082, 0.6868], ["H", "2i", 0.0756, 0.6679, 0.3928], ["H", "2i", 0.1849, 0.2088, 0.8353], ["H", "2i", 0.1962, 0.0146, 0.4312], ["H", "2i", 0.2272, 0.2052, 0.5834], ["H", "2i", 0.2222, 0.3603, 0.1503], ["H", "2i", 0.2922, 0.5471, 0.735], ["H", "2i", 0.3211, 0.387, 0.4775], ["H", "2i", 0.3347, 0.5932, 0.5153], ["H", "2i", 0.3877, 0.922, 0.1128], ["H", "2i", 0.4636, 0.8509, 0.3533], ["H", "2i", 0.4832, 0.8446, 0.5232], ["H", "2i", 0.4948, 0.455, 0.7133], ["Se", "2i", 0.2889, 0.5745, 0.0357]], "relaxed_in": "r²SCAN+rVV10", "starting_structure": "a measured one from the Crystallography Open Database"}, "ground_state": {"method": "r²SCAN+rVV10", "program": "dft", "energy_above_hull_meV_per_atom": 198, "magnetic_order": "none"}, "notes_on_the_results": {"notes": ["Light that passes straight through the layers has indices of 1.644 and 1.659, which differ by 0.015.", "The remaining notes are on the crystal's structure and ground state.", "Its volume ends 10% smaller than in the measured structure from which it began. The calculation leaves out thermal and zero-point expansion.", "An atom of Fe has a shortest bond of 1.89 Å, against 2.14 in the starting structure. So it may have ended in a lower spin state than the real crystal's, and then the structure, moments and gap aren't the real one's."]}, "run_times": {"this_property": ["HSE06 single point (65 atoms, 8 k-points): 36 s on 16 vCPUs (AMD EPYC).", "HSE06 DFPT permittivity and Born charges with their ground state (65 atoms, 8 k-points, further k-points of its own for the field's response): 2.9 min on 32 vCPUs (AMD EPYC).", "Together these used 1.7 vCPU-hours."]}}